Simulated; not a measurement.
{"formula": "CaZn3F8", "space_group": "Cm", "property": "spin–orbit splittings at the band edges", "method": {"name": "r²SCAN with spin–orbit coupling", "program": "dft", "known_error": "In our tests on 11 semiconductors with no atom heavier than tellurium, r²SCAN's split-off energies were typically 5% under the measured ones (in Carrier and Wei, arXiv:cond-mat/0403409), while its gaps are usually too narrow, and its spin splittings have had only one test against measurement (Sakano et al., arXiv:1205.3005)."}, "notes": ["The bands, and so the gap, were made self-consistent with spin–orbit coupling, with no atom moved.", "Coordinates of k are in the reciprocal axes of the conventional cell.", "The remaining notes are on the crystal's structure and ground state.", "The gap of a halide in r²SCAN is typically 25 to 35% too narrow, by our tests."], "values": {"r²SCAN_gap_without_the_coupling_eV": 4.64, "r²SCAN_gap_with_the_coupling_eV": 4.63, "valence_top_at": "near k = (0, 0.5, 0.5)", "conduction_bottom_at": "Γ", "valence_spin_splitting_meV": 3, "conduction_spin_splitting_meV": 0, "conduction_spin_splitting_coefficient_α_eV_Å": "under 0.05"}, "structure": {"cell": {"a": 12.441, "b": 3.9, "c": 6.498, "beta": 95.26}, "sites": [["Ca", "2a", 0, 0, 0], ["Zn", "2a", 0.1715, 0, 0.5673], ["Zn", "2a", 0.282, 0, 0.1366], ["Zn", "2a", 0.4728, 0, 0.5203], ["F", "2a", 0.1365, 0, 0.2487], ["F", "2a", 0.1794, 0, 0.8729], ["F", "2a", 0.3141, 0, 0.462], ["F", "2a", 0.4589, 0, 0.2098], ["F", "2a", 0.4603, 0, 0.8263], ["F", "2a", 0.6403, 0, 0.5563], ["F", "2a", 0.819, 0, 0.0864], ["F", "2a", 0.9989, 0, 0.5697]], "relaxed_in": "r²SCAN", "starting_structure": "a calculated one from the Alexandria database"}, "ground_state": {"method": "r²SCAN", "program": "dft", "energy_above_hull_meV_per_atom": 58, "magnetic_order": "none"}, "notes_on_the_results": {"notes": ["Without the coupling, neither edge is a threefold level that lies clear of the other bands, so no split-off energy is given.", "Spins at the valence edge: the band's two branches lie 3.0 meV apart. The edge is a valley away from the k-points at which time reversal makes them meet, so it has no linear coefficient. Of such points the band comes nearest to the edge at the zone-boundary point k = (0.5, 0.5, −0.5), 1.7 meV lower, near which its branches part by 2αk, with α of 0.05 eV Å roughly along [0 1 0], under 0.05 roughly along [0 1 3], and next to nothing at right angles to both.", "Spins at the conduction edge: the band's two branches lie within 1 meV of each other. Near Γ they have no splitting that is linear in k, or one with a coefficient under 0.05 eV Å."]}, "run_times": {"this_property": ["r²SCAN+SOC single point with band energies (12 atoms, 60 k-points, with a search for the band edges over many further k-points): 30 s on 16 vCPUs (AMD EPYC)."]}}